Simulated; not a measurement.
{"formula": "Cu3Mg2SbO6", "space_group": "R-3c", "property": "pair of antisites", "of": {"defect": "Cu and Mg on each other's sites", "ends_as": "another defect, in which an exchanged atom lies far from the site that it was given", "charge": 0}, "method": {"name": "r²SCAN supercell, relaxed in a fixed cell", "program": "dft", "known_error": "It wasn't checked against measurement; in our tests larger cells changed it by up to 0.52 eV, and may change it by more where the two atoms aren't neighbours or leave their sites."}, "notes": ["Two nearby atoms of unlike elements, from among Cu, Mg and Sb, were exchanged in a supercell of 96 atoms that repeats every 10.7 Å, and all atoms were relaxed in the fixed cell.", "Only the neutral defect was calculated, though in a crystal with a gap a charged one may cost less.", "The values leave out spin–orbit coupling.", "The remaining notes are on the crystal's structure and ground state.", "r²SCAN puts Cu's and Ag's filled d levels too high, so such a compound's gap is typically 0.8 to 1.5 eV too narrow, and can close."], "structure": {"cell": {"a": 5.351, "c": 34.383}, "sites": [["Cu", "18e", 0.3482, 0, 0.25], ["Mg", "12c", 0, 0, 0.1671], ["Sb", "6b", 0, 0, 0], ["O", "36f", 0.0012, 0.3203, 0.5299]], "relaxed_in": "r²SCAN", "starting_structure": "a calculated one from the Open Quantum Materials Database"}, "values": {"energy_to_exchange_two_nearby_atoms_eV": 2.72}, "ground_state": {"method": "r²SCAN", "program": "dft", "energy_above_hull_meV_per_atom": 0, "magnetic_order": "none"}, "notes_on_the_results": {"notes": ["The cheapest pair is Cu–Mg (3.37 Å), whose exchange takes 2.72 eV.", "The exchanged Cu ends 1.3 Å from the site that it was given, so the energy is that of what the swap turns into, and not of a plain pair of antisites. The distances that shorten by 0.4 Å or more, to under 3.6 Å, are 3 Cu–Cu from 3.41 to 2.56 Å and 2 Mg–O from 3.59 to 3.05 Å. In all, 1 Mg and 1 Cu move by 0.7 to 1.3 Å.", "The crystal's gap in r²SCAN is 1.43 eV, and the swap leaves no level deep in it, and no free electrons or holes. Its filled levels lie up to about 0.3 eV above the valence band.", "A learned potential (PET-OMat) gave DFT its first guesses, and found no other low minimum by pushing the atoms around this pair, leaving aside any in which it goes back. Also relaxed: Cu–Mg (3.41 Å), 0.03 eV higher; Mg–Sb (3.09 Å), 0.30 eV higher; Cu–Sb (3.35 Å), 0.47 eV higher."]}, "run_times": {"this_property": ["The learned potential PET-OMat, relaxations of a supercell with an antisite pair (96 atoms, 4 defect positions): 2.1 min on 16 vCPUs (AMD EPYC).", "r²SCAN relaxation in a fixed cell, 8 runs (96 atoms, 9 k-points): from 54 s (5 steps) to 3.5 min (11 steps) on 16 vCPUs, summing to 18 min.", "r²SCAN single point, 10 runs (96 atoms): from 39 s to 1.9 min (both of those: 9 k-points, spin-polarised) on 16 vCPUs, summing to 13 min.", "r²SCAN single point, 2 runs (24 atoms): 11 s (36 k-points) and 13 s (64 k-points) on 4 vCPUs (Intel Xeon).", "Together these used 8.9 vCPU-hours.", "Its runs, timed or not, include those on the perfect crystal."]}}